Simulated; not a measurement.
{"formula": "SrPd2AuGe", "space_group": "P4/nmm", "property": "Bader charges", "method": {"name": "r²SCAN, with Bader's analysis of the density", "program": "our DFT code", "known_error": "In our tests on over 100 crystals, our DFT code's and VASP's mean charges of an element differed by 0.01 e in the median, and by about 0.3 e at most, in perchlorates, where our DFT code's match a calculation with all the electrons."}, "notes": ["A Bader charge is not an oxidation state: in a salt it's usually smaller, and in an alloy it also counts how the atoms share the space.", "Our own script averages the atoms' charges, and gives any maximum of the density on a bond between two like atoms of a non-metal or metalloid to those atoms.", "Electrons between the atoms, as in an electride, count as an atom's unless the density has a maximum there.", "The values leave out spin–orbit coupling."], "values": {"mean_charges_e": {"Sr": 1.45, "Pd": -0.38, "Au": -0.75, "Ge": 0.06}, "mean_basin_volumes_Å3": {"Sr": 17.9, "Pd": 20.6, "Au": 24.6, "Ge": 17.5}}, "structure": {"origin_choice": 2, "cell": {"a": 5.99, "c": 5.642}, "sites": [["Sr", "2a", 0.75, 0.25, 0], ["Pd", "4e", 0, 0, 0.5], ["Au", "2c", 0.25, 0.25, 0.1751], ["Ge", "2c", 0.25, 0.25, 0.7302]], "relaxed_in": "r²SCAN", "starting_structure": "a calculated one, made by putting other elements into a structure from the Materials Project or the Crystallography Open Database and relaxing it with the learned potential PET-OMat"}, "ground_state": {"method": "r²SCAN", "program": "our DFT code", "energy_above_hull_meV_per_atom": 43, "magnetic_order": "none"}, "run_times": {"this_property": ["Our DFT code, r²SCAN single point with Bader charges (10 atoms, 432 k-points): 32 s on 4 vCPUs (AMD EPYC)."]}}